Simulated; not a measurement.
{"formula": "MnP2S6", "space_group": "C2", "property": "relaxed structure and formation energy", "method": {"name": "r²SCAN+rVV10", "program": "our DFT code", "known_error": "On layered crystals in our tests, it missed measured formation enthalpies by 0.08 eV per atom and volumes by 1.9% on average. Its competing phases and elements may have used one too. Put on one zero, their energies agreed within 0.13 meV per atom in nine of ten, but about one magnetic run in fifty ended in another state."}, "notes": ["A learned potential took the relaxation's first steps, and DFT finished it. No distortion of lower symmetry was looked for, except any that an order of spins or orbitals brings, so the crystal may be unstable against one.", "The hull is built from a list of measured and predicted phases of these elements, in the same method. Most of those were relaxed by a learned potential and then loosely by DFT, which in a few left the potential's cell as it was.", "In our tests the cohesive energies of 22 transition metals missed by 0.4 eV per atom on average, and a compound carries its elements' errors in proportion.", "A label such as S1 counts that element's sites, in the structure's order.", "Our list of phases has no other structure of this formula, so none was compared.", "Its gap is called direct or indirect in the zone of the magnetic cell, which is twice as large as the crystal's primitive cell and folds its bands.", "Without a U, the gap in r²SCAN+rVV10 of a compound with moments on an open d shell can be several times too narrow.", "r²SCAN+rVV10 can choose the wrong magnetic order, or give one to a crystal that really has none."], "caution": "Some of these results are doubtful; see the notes after them.", "values": {"formation_energy_eV_per_atom": -0.417, "energy_above_hull_meV_per_atom": 40, "cohesive_energy_eV_per_atom": 3.64, "band_gap_eV": 0.8, "gap_is_direct": false, "least_direct_gap_eV": 0.93, "density_g_per_cm3": 2.73, "volume_Å3_per_atom": 20.92, "magnetic_order": "antiferromagnetic", "kind_of_order_is_decided_in_this_method": false, "net_moment_μB_per_formula_unit": 0.0, "dimensions_of_bonding": 2, "is_polar": true, "nearest_neighbours_Å": {"P–S": 2.03, "Mn–S": 2.38}, "neighbours": {"Mn": "6 S (2 at 2.38 and 4 at 2.39 Å) [MnS₆ octahedron, angles 82 to 100°]", "P": "3 S at 2.03 Å and 1 P at 2.15 Å", "S1": "1 P at 2.03 Å and 1 Mn at 2.39 Å (P–S–Mn 106°)", "S2": "1 P at 2.03 Å and 1 Mn at 2.38 Å (P–S–Mn 106°)", "S3": "1 P at 2.03 Å and 1 Mn at 2.39 Å (P–S–Mn 106°)"}, "lowest_mixture_of_other_formulas": [{"formula": "MnPS3", "space_group": "C2/m", "share_of_atoms": 0.556, "formation_energy_eV_per_atom": -0.671, "structure_is_from": "the Materials Project"}, {"formula": "P2S7", "space_group": "P-1", "share_of_atoms": 0.25, "formation_energy_eV_per_atom": -0.174, "structure_is_from": "the Materials Project"}, {"formula": "P4S10", "space_group": "P-1", "share_of_atoms": 0.194, "formation_energy_eV_per_atom": -0.209, "structure_is_from": "the Materials Project"}], "energy_above_that_mixture_meV_per_atom": 40}, "structure": {"cell": {"a": 5.838, "b": 10.119, "c": 6.648, "beta": 106.48}, "sites": [["Mn", "2a", 0, 0, 0], ["P", "4c", 0.0549, 0.6671, 0.1684], ["S", "4c", 0.2249, 0.8428, 0.247], ["S", "4c", 0.231, 0.0057, 0.7564], ["S", "4c", 0.2418, 0.1523, 0.2439]], "relaxed_in": "r²SCAN+rVV10", "before_relaxation": {"source": "a calculated one from the Alexandria database", "space_group": "C2", "cell": {"a": 5.912, "b": 10.24, "c": 7.355, "beta": 105.07}, "sites": [["Mn", "2a", 0, 0, 0], ["P", "4c", 0.0494, 0.6668, 0.152], ["S", "4c", 0.208, 0.8439, 0.2225], ["S", "4c", 0.2304, 0.0102, 0.7778], ["S", "4c", 0.2382, 0.1463, 0.2222]]}}, "repeats": [{"of": "relaxation and ground state", "report": ["VASP relaxed MnP₂S₆ again in r²SCAN+rVV10, from our DFT code's structure but with its own starting spins, with VASP's own PAW files and energies of the elements. Our DFT code's values are in brackets.", "It has space group C2, with a = 5.837 Å (5.838 Å), b = 10.117 Å (10.119 Å), c = 6.643 Å (6.648 Å), β = 106.46° (106.48°), and no atom shifted by more than 0.004 Å within the cell.", "Formation energy: −0.417 eV per atom (−0.417).", "Volume: 20.90 Å³ per atom (20.92).", "Gap: 0.61 eV (0.80).", "Net moment: 3.00 μB per formula unit (0.00).", "Largest site moment: 3.11 μB (3.09).", "Magnetism: undecided, since the lowest states are too close to rank with confidence. One has opposed spins and no net moment, and the results here are for another, which is ferromagnetic, with a net moment of 3.00 μB per formula unit (μ₀M = 0.186 T). The moments within atomic spheres, whose radii are about 0.4 of each atom's shortest bond and so grow with it, are Mn 3.11, S1 −0.04, S2 −0.03, S3 −0.04 μB.", "No state is clearly lower than this one, of those found from eight collinear starts. On the structure relaxed from parallel spins, rougher runs with fewer k-points give the states these energies in meV per Mn, by the share of Mn–Mn pairs that are opposed: none at 5.84 Å and all at 6.64 Å, −1.3; none at 5.84 Å and half at 6.64 Å, −1.0; parallel, 0; 1/3 at 5.84 Å and all at 6.64 Å, +12.6. With each relaxed and with the full k-points, the best other state lies 0.7 meV per Mn lower. That is within these runs' error, and here parallel spins are shown. The gap depends on the order: in r²SCAN+rVV10 and on the same k-points, the other state, with opposed spins and no net moment, has a gap that is 0.16 eV wider. The list leaves out further states, from +27 up."], "run_times": {"this_calculation": ["The learned potential PET-OMat, finite-difference Hessian to precondition DFT's relaxation, 4 runs: from 8 s to 11 s (both of those: 9 atoms) on 4 vCPUs, summing to 37 s."]}}], "notes_on_the_results": {"notes": ["The strongest bonds, judged by their lengths, form layers, and the shortest contact between those is S–S at 3.70 Å.", "The formation energy is relative to antiferromagnetic δ-Mn (lower in r²SCAN+rVV10 than its usual form), black P (measured enthalpies usually start from red P or else from white P, which lies higher) and orthorhombic S₈.", "The magnetic order is undecided, since the lowest states are too close to rank with confidence.", "The gap depends on the order: in r²SCAN+rVV10 and on the same k-points, another state, with a net moment of 3.0 μB per formula unit, has a gap that is 0.14 eV narrower."]}, "run_times": {"relaxation_and_ground_state": ["The learned potential PET-OMat, first guess at the structure, which DFT may not use (9 atoms): 13 s on 4 vCPUs (AMD EPYC).", "Our DFT code, r²SCAN+rVV10 single point, 3 runs (9 atoms, spin-polarised): from 16 s (48 k-points) to 20 s (96 k-points, light settings) on 4 vCPUs (AMD EPYC), summing to 54 s.", "Our DFT code, r²SCAN+rVV10 single point, 15 runs (spin-polarised): from 9 s (9 atoms, 128 k-points, light settings) to 21 s (18 atoms, 120 k-points, light settings) on 16 vCPUs (AMD EPYC), summing to 3.3 min.", "Our DFT code, r²SCAN+rVV10 relaxation, 5 runs (spin-polarised): from 11 s (9 atoms, 100 k-points, 2 steps) to 22 s (18 atoms, 120 k-points, 3 steps) on 16 vCPUs (AMD EPYC), summing to 80 s.", "Our DFT code, r²SCAN+rVV10 single point with band energies, 3 runs (18 atoms, 120 k-points, spin-polarised): from 19 s (bands at 17 k-points) to 57 s (bands at 122 k-points) on 16 vCPUs (AMD EPYC), summing to 1.8 min.", "Together these used 1.8 vCPU-hours."]}}